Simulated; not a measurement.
{"formula": "AgPbBiCl6", "space_group": "P-31c", "property": "band gap", "method": {"name": "HSE06, without phonons or spin–orbit coupling, but for the values that name the coupling", "program": "dft", "known_error": "In our tests on ten halides of Tl or Pb, HSE06 without spin–orbit coupling missed the measured gap by 0.3 eV on average, either way."}, "notes": ["The change that spin–orbit coupling makes to the gap is from HSE06 made self-consistent with it.", "In our tests on five halides of Tl or Pb, HSE06's gap with the coupling was 0.4 to 1.0 eV narrower than the measured one.", "Coordinates of k are in the reciprocal axes of the conventional cell."], "values": {"band_gap_eV": 3.71, "gap_type": "direct", "valence_top_at": "Γ", "conduction_bottom_at": "Γ", "least_direct_gap_eV": 3.71, "band_gap_with_spin_orbit_eV": 2.46, "least_direct_gap_with_spin_orbit_eV": 2.46}, "structure": {"cell": {"a": 6.9, "c": 12.506}, "sites": [["Ag", "2c", "1/3", "2/3", 0.25], ["Pb", "2b", 0, 0, 0], ["Bi", "2d", "2/3", "1/3", 0.25], ["Cl", "12i", 0.0011, 0.3504, 0.6268]], "relaxed_in": "r²SCAN+rVV10", "starting_structure": "a calculated one from the Alexandria database"}, "ground_state": {"method": "r²SCAN+rVV10", "program": "dft", "energy_above_hull_meV_per_atom": 32, "band_gap_eV": 2.92, "band_gap_with_spin_orbit_eV": 1.73, "magnetic_order": "none"}, "notes_on_the_results": {"notes": ["The valence bands are as high at a point near k = (0.33, 0.33, 0.42), to within 0.01 eV."]}, "run_times": {"this_property": ["HSE06 single point with band energies, 2 runs (18 atoms): 27 s (12 k-points, bands at 2 k-points) and 63 s (32 k-points, bands at 3 k-points) on 16 vCPUs (Intel Xeon).", "HSE06+SOC single point with band energies (18 atoms, 12 k-points, bands at 2 k-points): 74 s on 32 vCPUs (AMD EPYC).", "Together these used 63 vCPU-minutes."]}}